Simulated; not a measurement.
{"formula": "AuNbS2", "space_group": "P-6m2", "property": "Mössbauer parameters", "of": {"nucleus": "197Au"}, "method": {"name": "r²SCAN", "program": "dft", "known_error": "Those of linear gold(I) were 11 to 38% too small, and those of square-planar gold(III) up to 1.9 mm/s off, most of all where the measured one is near zero."}, "notes": ["Spin–orbit coupling is left out, which can move the gradients at and beside Au. In our tests it moved some heavy elements' by next to nothing, and Bi's in Bi₂Se₃ by over half."], "caution": "The crystal's structure or ground state is in some doubt; see the notes after the results.", "structure": {"cell": {"a": 3.351, "c": 7.725}, "sites": [["Au", "1a", 0, 0, 0], ["Nb", "1d", "1/3", "2/3", 0.5], ["S", "2g", 0, 0, 0.3006]], "relaxed_in": "r²SCAN", "starting_structure": "a calculated one, made by putting other elements into a structure from the Materials Project or the Crystallography Open Database and relaxing it with the learned potential PET-OMat"}, "values": {"sites": {"Au": {"isomer_shift_mm_per_s": null, "quadrupole_splitting_mm_per_s": -4.36, "Vzz_1e21_V_per_m2": -41.1, "asymmetry": 0, "Vzz_axis": "along c (towards a neighbouring S)"}}}, "ground_state": {"method": "r²SCAN", "program": "dft", "energy_above_hull_meV_per_atom": 0, "magnetic_order": "none"}, "notes_on_the_results": {"notes": ["The parameters are for atoms at rest. Velocities are for the γ ray of 77.3 keV. The splitting has the sign of eQVzz, for the ground level's tabulated quadrupole moment Q of +547 mb (Stone, IAEA, INDC(NDS)-0833, 2021).", "At Au the isomer shift comes out as +1.41 mm/s.", "By Löwdin's projections in the DFT code, Au's d orbitals hold 9.69 electrons, and dxy + dx²−y² − (dxz + dyz)/2 − dz² is +0.23, with z along the axis of Vzz. These counts move charge from anions to cations, so they compare only between sites with like neighbours, and to about 0.03 electron. A positive imbalance makes Vzz more positive, but uneven p orbitals, which aren't counted, often outweigh it.", "The isomer shift is against a source in Pt, from the density at the nucleus by a straight line that is fitted to the measured shifts of 12 sites. It misses those by nearly a fifth of their range, so the shift isn't given as a value.", "The remaining notes are on the crystal's structure and ground state.", "The ground state's bands, in r²SCAN, touch or overlap only slightly, and that functional can close a real gap."]}, "run_times": {"this_property": ["r²SCAN single point with electric field gradients (4 atoms, 16,335 k-points): 1.7 min on 4 vCPUs (Intel Xeon).", "r²SCAN single point with electric field gradients on a coarser k-mesh as a check (4 atoms, 6,336 k-points): 18 s on 4 vCPUs (Intel Xeon).", "r²SCAN single point (4 atoms, 3,600 k-points): 24 s on 4 vCPUs (AMD EPYC).", "Together these used 9.7 vCPU-minutes."]}}